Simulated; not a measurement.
{"formula": "La2Rh2O7", "space_group": "Fd-3m", "property": "relaxed structure and formation energy", "method": {"name": "r²SCAN", "program": "dft", "known_error": "On oxides and halides in our tests, it missed measured formation enthalpies by 0.07 eV per atom and volumes by 1% on average. Its competing phases and elements may have used any of our builds. Put on one zero, their energies agreed within 0.13 meV per atom in nine of ten, but about one magnetic run in fifty ended in another state."}, "notes": ["A learned potential took the relaxation's first steps, and DFT finished it. No distortion of lower symmetry was looked for, except any that an order of spins or orbitals brings, so the crystal may be unstable against one.", "The hull is built from a list of measured and predicted phases of these elements, in the same method. Most of those were relaxed by a learned potential and then loosely by DFT, which in a few left the potential's cell as it was.", "In our tests the cohesive energies of 22 transition metals missed by 0.4 eV per atom on average, and a compound carries its elements' errors in proportion.", "The states at the Fermi level are averaged over about 0.1 eV.", "A label such as O1 counts that element's sites, in the structure's order.", "The formation energy is relative to double hcp La, fcc Rh and O₂ molecules.", "Our list of phases has no other structure of this formula, so none was compared.", "Without a U, r²SCAN can turn an insulating oxide or halide with moments into a metal.", "The calculation leaves out spin–orbit coupling, which is strong on Rh, and can change or remove the moments, and with them the order and any gap.", "r²SCAN can give a metal moments that are too large, or that the real one lacks, and can choose the wrong order."], "caution": "Some of these results are doubtful; see the notes after them.", "values": {"formation_energy_eV_per_atom": -2.217, "energy_above_hull_meV_per_atom": 25, "cohesive_energy_eV_per_atom": 5.73, "band_gap_eV": 0.0, "states_at_fermi_level_per_eV_per_atom": 0.25, "unenhanced_sommerfeld_coefficient_mJ_per_K2_per_mol_of_atoms": 0.6, "density_g_per_cm3": 6.91, "volume_Å3_per_atom": 13.01, "magnetic_order": "ferromagnetic", "kind_of_order_is_decided_in_this_method": true, "net_moment_μB_per_formula_unit": 2.0, "dimensions_of_bonding": 3, "is_polar": false, "nearest_neighbours_Å": {"Rh–O": 2.02, "La–O": 2.26}, "neighbours": {"La": "8 O (2 at 2.26 and 6 at 2.58 Å, the nearest two 180° apart)", "Rh": "6 O at 2.02 Å [RhO₆ octahedron, angles 84 to 96°]", "O1": "4 La at 2.26 Å", "O2": "2 Rh at 2.02 Å (132° apart) and 2 La at 2.58 Å"}, "shortest_distances_of_other_pairs_Å": {"La–La": 3.7, "La–Rh": 3.7, "Rh–Rh": 3.7}, "lowest_mixture_of_other_formulas": [{"formula": "La3Rh3O11", "space_group": "Pn-3", "share_of_atoms": 0.773, "formation_energy_eV_per_atom": -2.199, "structure_is_by_analogy": true}, {"formula": "LaRhO3", "space_group": "Pnma", "share_of_atoms": 0.227, "formation_energy_eV_per_atom": -2.389, "structure_is_from": "the Materials Project"}], "energy_above_that_mixture_meV_per_atom": 25}, "structure": {"origin_choice": 2, "cell": {"a": 10.461}, "sites": [["La", "16c", 0, 0, 0], ["Rh", "16d", 0.5, 0.5, 0.5], ["O", "8a", 0.125, 0.125, 0.125], ["O", "48f", 0.4222, 0.125, 0.125]], "relaxed_in": "r²SCAN", "before_relaxation": {"source": "a calculated one from the Alexandria database", "space_group": "Fd-3m", "origin_choice": 2, "cell": {"a": 10.546}, "sites": [["La", "16c", 0, 0, 0], ["Rh", "16d", 0.5, 0.5, 0.5], ["O", "8a", 0.125, 0.125, 0.125], ["O", "48f", 0.4202, 0.125, 0.125]]}}, "notes_on_the_results": {"notes": ["Through its 8 O, La shares edges with 6 La and 6 Rh. Through its 6 O, Rh shares edges with 6 La, and corners with 6 Rh (Rh–O–Rh 132°).", "The relaxed crystal is itself among the listed phases, one from Alexandria.", "The Rh ions lie on a symmetry axis and, by a rough count from the net moment, may have their d level partly filled, and no run started from a Jahn–Teller distortion that alternates from ion to ion. So r²SCAN could have missed a gap that needs such a distortion, or an order of the orbitals or charges."]}, "run_times": {"relaxation_and_ground_state": ["The learned potential PET-MAD, first guess at the structure, which DFT may not use (22 atoms): 13 s on 4 vCPUs (AMD EPYC).", "r²SCAN single point, 4 runs (22 atoms): from 9 s (5×5×5 k-mesh, light settings) to 15 s (128 k-points, spin-polarised, light settings) on 4 vCPUs (AMD EPYC), summing to 50 s.", "r²SCAN single point, 8 runs (spin-polarised): from 10 s (22 atoms, 7×7×7 k-mesh) to 84 s (44 atoms, 256 k-points) on 16 vCPUs (AMD EPYC), summing to 4.0 min.", "r²SCAN relaxation, 3 runs (spin-polarised): from 11 s (22 atoms, 5×5×5 k-mesh, 5 steps) to 43 s (44 atoms, 64 k-points, 6 steps) on 16 vCPUs (AMD EPYC), summing to 84 s.", "r²SCAN single point with band energies, 2 runs (22 atoms, 8×8×8 k-mesh, spin-polarised): 18 s (bands at 12 k-points) and 21 s (bands at 47 k-points) on 16 vCPUs (AMD EPYC).", "Together these used 1.7 vCPU-hours."]}}